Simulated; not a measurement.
{"formula": "Rb3Y2AcTe6", "space_group": "C2/m", "property": "relaxed structure and formation energy", "method": {"name": "r²SCAN+rVV10", "program": "dft", "known_error": "On compounds with a large volume per atom in our tests, it missed measured formation enthalpies by 0.06 eV per atom and volumes by 1.7% on average."}, "notes": ["A learned potential took the relaxation's first steps, and DFT finished it. No distortion of lower symmetry was looked for, except any that an order of spins or orbitals brings, so the crystal may be unstable against one.", "The values with spin–orbit coupling rest on a further run, with no atom moved. All the others leave it out.", "The hull is built from a list of measured and predicted phases of these elements, in the same method. Most of those were relaxed by a learned potential and then loosely by DFT, which in a few left the potential's cell as it was.", "In our tests the cohesive energies of 22 transition metals missed by 0.4 eV per atom on average, and a compound carries its elements' errors in proportion.", "A label such as Rb1 counts that element's sites, in the structure's order.", "The formation energy is relative to bcc Rb, hcp Y (ferromagnetic in r²SCAN+rVV10, unlike the real metal; the moments lower that metal by about 40 meV per Y atom), fcc Ac and trigonal Te.", "Our list of phases has no other structure of this formula, so none was compared.", "Actinium has no stable isotope, so this crystal is radioactive.", "The gap in r²SCAN+rVV10 is typically 20 to 30% too narrow, by our tests.", "With spin–orbit coupling a gap in r²SCAN+rVV10 is usually too narrow, so it needn't be nearer the real one than the gap without."], "structure": {"cell": {"a": 7.987, "b": 13.837, "c": 8.855, "beta": 107.57}, "sites": [["Rb", "2a", 0, 0, 0], ["Rb", "4g", 0, 0.3388, 0], ["Y", "4h", 0, 0.1674, 0.5], ["Ac", "2d", 0, 0.5, 0.5], ["Te", "4i", 0.2166, 0, 0.7049], ["Te", "8j", 0.2451, 0.3242, 0.7071]], "relaxed_in": "r²SCAN+rVV10", "before_relaxation": {"source": "a calculated one from the Alexandria database", "space_group": "C2/m", "cell": {"a": 8.051, "b": 13.95, "c": 8.983, "beta": 107.47}, "sites": [["Rb", "2a", 0, 0, 0], ["Rb", "4g", 0, 0.3374, 0], ["Y", "4h", 0, 0.1672, 0.5], ["Ac", "2d", 0, 0.5, 0.5], ["Te", "4i", 0.2163, 0, 0.7025], ["Te", "8j", 0.2438, 0.3244, 0.7038]]}}, "values": {"formation_energy_eV_per_atom": -1.683, "energy_above_hull_meV_per_atom": 11, "cohesive_energy_eV_per_atom": 4.19, "band_gap_eV": 1.83, "gap_is_direct": false, "least_direct_gap_eV": 2.29, "density_g_per_cm3": 5.08, "volume_Å3_per_atom": 38.88, "magnetic_order": "none", "formation_energy_with_spin_orbit_eV_per_atom": -1.676, "band_gap_with_spin_orbit_eV": 1.55, "least_direct_gap_with_spin_orbit_eV": 2.17, "dimensions_of_bonding": 3, "is_polar": false, "nearest_neighbours_Å": {"Y–Te": 3.12, "Ac–Te": 3.3, "Rb–Te": 3.54}, "neighbours": {"Rb1": "6 Te (2 at 3.54 and 4 at 3.69 Å) [RbTe₆ octahedron, angles 77 to 103°]", "Rb2": "6 Te (2 at 3.57, 2 at 3.65 and 2 at 3.70 Å) [RbTe₆ octahedron, angles 76 to 105°]", "Y": "6 Te (4 at 3.12 and 2 at 3.13 Å) [YTe₆ octahedron, angles 84 to 92°]", "Ac": "6 Te (2 at 3.30 and 4 at 3.31 Å) [AcTe₆ octahedron, angles 85 to 95°]", "Te1": "2 Y at 3.12 Å, 1 Ac at 3.30 Å and 3 Rb (1 at 3.54 and 2 at 3.65 Å)", "Te2": "2 Y at 3.12 and 3.13 Å, 1 Ac at 3.31 Å and 3 Rb (1 at 3.57, 1 at 3.69 and 1 at 3.70 Å)"}, "lowest_mixture_of_other_formulas": [{"formula": "RbYTe2", "space_group": "R-3m", "share_of_atoms": 0.667, "formation_energy_eV_per_atom": -1.66, "structure_is_by_analogy": true}, {"formula": "RbAcTe2", "space_group": "R-3m", "share_of_atoms": 0.333, "formation_energy_eV_per_atom": -1.763, "structure_is_by_analogy": true}], "energy_above_that_mixture_meV_per_atom": 11}, "notes_on_the_results": {"notes": ["Through its 6 Te, Y shares edges with 3 Y and 3 Ac. Through its 6 Te, Ac shares edges with 6 Y. That count leaves out Rb.", "No moments survive from a start with parallel spins.", "The band gap is indirect, from Γ to the zone-boundary point k = (0, 1, 0). The least direct gap lies at a point near k = (0.03, 0.89, −0.04). Here k is in the reciprocal axes of the conventional cell."]}, "run_times": {"relaxation_and_ground_state": ["The learned potential PET-MAD, first guess at the structure, which DFT may not use (12 atoms): 13 s on 4 vCPUs (AMD EPYC).", "r²SCAN+rVV10 single point, 2 runs (12 atoms): 45 s (18 k-points) and 2.2 min (3×3×3 k-mesh, spin-polarised) on 4 vCPUs (Intel Xeon).", "r²SCAN+rVV10 relaxation, 2 runs (12 atoms): 57 s (100 k-points, 2 steps) and 1.8 min (3×3×3 k-mesh, 9 steps) on 16 vCPUs (Intel Xeon).", "r²SCAN+rVV10 single point with band energies, 3 runs (12 atoms, 3×3×3 k-mesh): from 24 s (bands at 23 k-points) to 28 s (bands at 45 k-points) on 16 vCPUs (Intel Xeon), summing to 80 s.", "r²SCAN+rVV10+SOC single point with band energies, 2 runs (12 atoms, 18 k-points): 2.3 min (bands at 11 k-points) and 23 min (with a search for the band edges over many further k-points) on 16 vCPUs (Intel Xeon).", "Together these used 8.0 vCPU-hours."]}}